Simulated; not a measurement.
{"formula": "Hf4GePN2", "space_group": "P-6m2", "property": "plasma frequency and Fermi velocity", "method": {"name": "r²SCAN", "program": "The DFT code and BoltzTraP2 26.3.1", "known_error": "In our tests on 28 metals, its plasma frequencies missed the measured ones by 13% in the median and were mostly too high, most of all in the magnets Fe and FeSn, at 1.7 and 2.6 times the measured."}, "notes": ["BoltzTraP2 interpolated the bands from 176 irreducible k-points. The sums over the Fermi surface are at 300 K, without spin–orbit coupling. The plasma frequency is Drude's, unscreened. All electrons are taken to have one mean free path λ, which isn't calculated. Correlations that make electrons heavier are left out."], "structure": {"cell": {"a": 3.312, "c": 12.556}, "sites": [["Hf", "2g", 0, 0, 0.3595], ["Hf", "2h", "1/3", "2/3", 0.1647], ["Ge", "1a", 0, 0, 0], ["P", "1d", "1/3", "2/3", 0.5], ["N", "2i", "2/3", "1/3", 0.2603]], "relaxed_in": "r²SCAN", "starting_structure": "a calculated one from the Open Quantum Materials Database"}, "values": {"plasma_frequency_eV": 4.66, "rms_fermi_velocity_1e5_m_per_s": 7.21, "resistivity_times_mean_free_path_1e-16_ohm_m2": 16.7, "lowest_plasma_frequency_eV": 3.27, "highest_plasma_frequency_eV": 5.22, "resistivity_times_mean_free_path_along_best_axis_1e-16_ohm_m2": 13.2, "resistivity_times_mean_free_path_along_worst_axis_1e-16_ohm_m2": 35.9}, "ground_state": {"method": "r²SCAN", "program": "dft", "energy_above_hull_meV_per_atom": 124, "magnetic_order": "none"}, "notes_on_the_results": {"notes": ["The plasma frequency is 5.22 eV in the ab plane and 3.27 along c, with a root mean square of 4.66. On their own k-mesh, these sums have 0.24 states per eV and atom at the Fermi level.", "The resistivity times λ is 13.2 × 10⁻¹⁶ Ω m² in the ab plane and 35.9 along c, with a harmonic mean of 16.7."]}, "run_times": {"this_property": ["r²SCAN single point with band energies, 2 runs (8 atoms, 576 k-points): 21 s (bands at 72 k-points) and 30 s (bands at 176 k-points) on 4 vCPUs (AMD EPYC).", "r²SCAN single point with band energies (8 atoms, 576 k-points, bands at 320 k-points): 18 s on 16 vCPUs (Intel Xeon).", "BoltzTraP2, band interpolation and Boltzmann transport, 2 runs (8 atoms, 6 bands): 6 s (72 irreducible k-points) and 6 s (176 irreducible k-points) on 4 vCPUs (AMD EPYC).", "Together these used 9.0 vCPU-minutes."]}}